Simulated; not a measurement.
{"formula": "CaIrSn2", "space_group": "Cmcm", "property": "surface energy and work function", "of": {"face": "(0 1 0)", "termination": "Ca, with 2 Sn at 0.84 Å beneath it as cut"}, "method": {"name": "r²SCAN on a slab", "program": "dft", "known_error": "In our r²SCAN tests, work functions were 0.2 eV too low on average and up to 0.7 (37 faces of 16 crystals), and five elements' mean surface energies within 21% of measurement; compounds' are untested."}, "notes": ["The surface stress is rough: in our test on one face of a metal, it went from 0.8 to 1.9 N/m with the mesh and the thickness.", "The cut breaks 24.4 Ca–Sn (3.52 Å), 6.1 Ca–Ir (3.03 Å) and 6.1 Sn–Sn (3.23 Å) bonds per nm², for the two new faces together.", "The slab is bare and stoichiometric. A learned potential (PET-OMat) chose its cut and starting positions, from which r²SCAN relaxed it. A reconstruction may have been missed, and no other thickness was tried.", "The values leave out spin–orbit coupling."], "structure": {"cell": {"a": 4.328, "b": 10.851, "c": 7.579}, "sites": [["Ca", "4c", 0, 0.0676, 0.25], ["Ir", "4c", 0, 0.7884, 0.25], ["Sn", "8f", 0, 0.3549, 0.0469]], "relaxed_in": "r²SCAN", "starting_structure": "a calculated one from the Materials Project", "slab": {"atoms": 24, "thickness_A": 16.3, "surface_cell": {"a": 4.33, "b": 7.58, "gamma": 90.0}}}, "values": {"surface_energy_J_per_m2": 0.74, "work_function_eV": 3.02, "tensile_surface_stress_averaged_over_directions_N_per_m": 0.7, "outer_atoms_move_out_from_slab_middle_A": {"Ca": -0.2}}, "ground_state": {"method": "r²SCAN", "program": "dft", "energy_above_hull_meV_per_atom": 0, "magnetic_order": "none"}, "run_times": {"this_property": ["The learned potential PET-OMat, first guess at the structure, which DFT may not use (8 atoms): 10 s on 4 vCPUs (AMD EPYC).", "The learned potential PET-OMat, screening and relaxations of candidate slabs, 3 runs (at most 112 atoms): from 30 s (1 face) to 2.0 min (14 faces) on 16 vCPUs (AMD EPYC), summing to 3.1 min.", "r²SCAN relaxation in a fixed cell, 3 runs (cell with vacuum): from 29 s (24 atoms, 45 k-points, 4 steps) to 47 s (40 atoms, 20 k-points, 6 steps) on 16 vCPUs (AMD EPYC), summing to 1.8 min.", "r²SCAN single point, 6 runs: from 12 s (8 atoms, 1,521 k-points) to 52 s (40 atoms, 40 k-points, cell with vacuum) on 16 vCPUs (AMD EPYC), summing to 2.9 min.", "Together these used 2.1 vCPU-hours.", "These runs were for 3 cuts of its faces together."]}}